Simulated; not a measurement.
{"formula": "PbMgCdF6", "space_group": "P-31c", "property": "Bader charges", "method": {"name": "r²SCAN, with Bader's analysis of the density", "program": "our DFT code", "known_error": "In our tests on over 100 crystals, our DFT code's and VASP's mean charges of an element differed by 0.01 e in the median, and by about 0.3 e at most, in perchlorates, where our DFT code's match a calculation with all the electrons."}, "notes": ["A Bader charge is not an oxidation state: in a salt it's usually smaller, and in an alloy it also counts how the atoms share the space.", "Our own script averages the atoms' charges, and gives any maximum of the density on a bond between two like atoms of a non-metal or metalloid to those atoms.", "The values leave out spin–orbit coupling.", "The remaining notes are on the crystal's structure and ground state.", "Without spin–orbit coupling, the gap in r²SCAN of a halide of Tl or Pb is typically about 10% too narrow.", "With spin–orbit coupling a gap in r²SCAN is usually too narrow, so it needn't be nearer the real one than the gap without."], "values": {"mean_charges_e": {"Pb": 1.65, "Mg": 1.79, "Cd": 1.49, "F": -0.82}, "mean_basin_volumes_Å3": {"Pb": 22.4, "Mg": 4.5, "Cd": 14.7, "F": 15.9}}, "structure": {"cell": {"a": 5.595, "c": 10.156}, "sites": [["Pb", "2b", 0, 0, 0], ["Mg", "2c", "1/3", "2/3", 0.25], ["Cd", "2d", "2/3", "1/3", 0.25], ["F", "12i", 0.0317, 0.3758, 0.1411]], "relaxed_in": "r²SCAN", "starting_structure": "a calculated one from the Alexandria database"}, "ground_state": {"method": "r²SCAN", "program": "our DFT code", "energy_above_hull_meV_per_atom": 51, "magnetic_order": "none"}, "run_times": {"this_property": ["Our DFT code, r²SCAN single point with Bader charges (18 atoms, 196 k-points): 23 s on 4 vCPUs (Intel Xeon)."]}}